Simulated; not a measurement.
{"formula": "FeInCrF6", "space_group": "C2", "property": "effective masses", "method": {"name": "r²SCAN+U without spin–orbit coupling or phonons, as the bare bands' conductivity masses, averaged over each edge's carriers at 300 K", "program": "The DFT code and BoltzTraP2 26.3.1"}, "notes": ["A carrier's mass is the harmonic mean over directions.", "The distance to the next band is the least at one k-point, among the states within 0.1 eV of the edge.", "A density-of-states mass is that of one band with both spins which would hold as many carriers.", "Spin–orbit coupling on its heavy atoms can change the masses markedly.", "The moments are held in their order, which a real crystal may have lost at 300 K. Another order, even of nearly the same energy, can halve or double a heavy mass.", "Values are capped at 50 mₑ. A heavier mass is only rough, and the interpolation's noise can make it far too light.", "These masses can depend strongly on the U, and with the same U two codes differed by a quarter in one of our tests. Real carriers in such a crystal may hop as small polarons, which are left out.", "Coordinates of k are in the reciprocal axes of the conventional cell.", "The remaining notes are on the crystal's structure and ground state.", "The crystal's structure is within 0.1 Å of space group P312.", "In our tests on five chlorides and bromides, the gap in r²SCAN with a U was up to 1.5 eV too narrow. We have tested no fluoride, whose gap may be several eV too narrow.", "r²SCAN+U can choose the wrong magnetic order, or give one to a crystal that really has none.", "With a U, an order of the d orbitals can distort a crystal far more than it really does."], "caution": "Some of these results are doubtful; see the notes after them.", "structure": {"cell": {"a": 5.353, "b": 9.336, "c": 5.893, "beta": 90.18}, "sites": [["Fe", "2a", 0, 0, 0], ["In", "2b", 0, 0.6639, 0.5], ["Cr", "2a", 0, 0.3327, 0], ["F", "4c", 0.1257, 0.1765, 0.8201], ["F", "4c", 0.1631, 0.4732, 0.8163], ["F", "4c", 0.1975, 0.8448, 0.8243]], "relaxed_in": "r²SCAN+U (U = 2.5 eV on Fe and 1 eV on Cr)", "starting_structure": "a calculated one from the Alexandria database"}, "values": {"electron_mass_mₑ": 2.4, "electron_masses_by_direction_mₑ": {"at 2° from c": 2.1, "along b": 2.6, "at 2° from the normal to the bc plane": 2.7}, "electron_density_of_states_mass_mₑ": 2.3, "effective_density_of_conduction_states_at_300_K_per_cm3": 8.5e+19, "conduction_bottom_at": "near k = (0.66, 0, 0.34)", "distance_to_the_next_conduction_band_of_its_spin_eV": 0.32, "distance_to_the_conduction_bottom_of_the_other_spin_eV": 0.83, "hole_mass_mₑ": "over 50", "hole_masses_by_direction_mₑ": {"at 3° from [101]": "over 50", "at 8° from [10−1]": "over 50", "along b": "over 50"}, "hole_density_of_states_mass_mₑ": 27, "effective_density_of_valence_states_at_300_K_per_cm3": 3.4e+21, "valence_top_at": "zone-boundary point k = (0.5, 0.5, 0)", "distance_to_the_next_valence_band_of_its_spin_eV": 0.84, "distance_to_the_valence_top_of_the_other_spin_eV": 0.64}, "ground_state": {"method": "r²SCAN+U", "program": "dft", "energy_above_hull_meV_per_atom": 43, "magnetic_order": "ferromagnetic", "kind_of_order_is_decided_in_this_method": false}, "notes_on_the_results": {"notes": ["Holes, whose edge lies at the zone-boundary point k = (0.5, 0.5, 0): 220 mₑ at 3° from [101], 290 at 8° from [10−1] and 380 along b, with a harmonic mean of 280. Their density-of-states mass, that of one band with both spins which would hold as many carriers as all their valleys do, is 26.6 mₑ. At the edge's own wavevector, the next band of its spin lies 0.97 eV lower. Among the states within 0.1 eV of the edge, that vertical distance falls to about 0.84 eV. The other spin's edge lies about 0.64 eV lower.", "The remaining notes are on the crystal's structure and ground state.", "The crystal's relaxation began in space group P312 with 9 atoms in the primitive cell, and didn't keep that symmetry.", "The magnetic order is undecided, since the lowest states are too close to rank with confidence.", "The gap depends on the order: in r²SCAN+U and on the same k-points, another state, with opposed spins and no net moment, has a gap that is 0.15 eV wider."], "on_the_method": {"known_error": "We have no test on magnets or on bands as narrow as its holes', whose masses depend strongly on the functional and the U, and whose real carriers often hop as small polarons."}}, "run_times": {"this_property": ["r²SCAN+U single point with band energies, 6 runs (9 atoms, 320 k-points, spin-polarised): from 20 s (bands at 20 k-points) to 37 s (bands at 320 k-points) on 16 vCPUs (AMD EPYC), summing to 3.0 min.", "BoltzTraP2, band interpolation and Boltzmann transport (9 atoms, 3 bands, 380 irreducible k-points): 7 s on 4 vCPUs (Intel Xeon).", "Together these used 48 vCPU-minutes."]}}